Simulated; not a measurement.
{"formula": "AlCr4Se8", "space_group": "F-43m", "property": "lattice thermal conductivity", "of": {"temperature_K": 600}, "method": {"name": "the phonons' Boltzmann equation with three-phonon, four-phonon and isotope scattering but none by electrons or spins, and wave-like tunnelling between branches, on forces from r²SCAN", "program": "The DFT code, phono3py 4.13 and FourPhonon 1.3, with our own scripts for the force constants", "known_error": "In our test on six metals, against the lattice's part in published calculations that have the electrons' scattering, three came within 15% and three were about 2 to 4 times too high, and four carbides and nitrides that we checked for their high values were 4 to 9 times too high."}, "notes": ["The crystal is taken as perfectly ordered, and any mixing of its elements on one kind of site, as in a solid solution, would usually lower the conductivity, and greatly if their masses differ widely.", "The conductivity is a mean over directions, for the perfect lattice as it is at 0 K, whether or not that survives to this temperature.", "The force constants were fitted to the forces in 60 randomly displaced supercells, without the long-range forces of Born charges, which need a gap.", "The forces are those of the ferromagnetic state that was calculated, at 0 K. Heat that the spins carry is left out, and so is their scattering of phonons. That scattering would lower the lattice's part, above all where the spins are disordered.", "In r²SCAN the crystal has no gap, or one of under 0.1 eV. Heat that electrons carry, which is most of a good metal's, is left out, and so is their scattering of phonons. In our test, InAs, InSb and black phosphorus, whose calculated gaps are under 0.1 eV, came within 13% of their measured conductivities. Cu, TiC and θ-TaN came within 15% of the lattice's part in published calculations that have that scattering, but W was 4 times as high. Al was about 2 to 3.5 times as high as published even without it. TiN, HfN, TaC and NbC, which were checked for their high values, were 4 to 9 times as high as published lattice parts.", "The strongest bonds set the cubic forces' share, which says little of a loosely held atom.", "The carriers' medians are weighted by the heat that each mode carries, and that of the free path needn't be the product of the other two. These medians follow whichever modes still carry the heat, so more scattering can raise them.", "Branches are counted from the lowest at each wavevector.", "The phonons' mesh has 729 wavevectors, and a listed mode's share of the heat is that of all its equivalent wavevectors together. The modes nearest Γ also stand for the longer waves that the mesh misses, so their shares, and those of the lowest frequencies, depend on the mesh.", "Tunnelling between branches is in the conductivity, and is left out of the shares of the heat and of the medians.", "An element's sites are numbered in the order in which the structure lists them.", "The heat capacity and the diffusivity too are the vibrations' alone.", "The supercells' electrons are smeared by 0.2 eV, which weakens any anomaly that comes from the Fermi surface.", "Wavevectors q are in the reciprocal axes of the conventional cell.", "The remaining notes are on the crystal's structure and ground state.", "Without a U, r²SCAN can turn an insulating sulfide or selenide with moments into a metal, as r²SCAN did GaV₄S₈ in our tests, though most such metals had no gap in HSE06 either.", "r²SCAN can give a metal moments that are too large, or that the real one lacks, and can choose the wrong order."], "caution": "Some of these results are doubtful; see the notes after them.", "values": {"conductivity_W_per_m_K": 3.0, "isotopically_pure_conductivity_W_per_m_K": 3.0, "conductivity_in_100_nm_grains_W_per_m_K": 2.0, "frequency_below_which_heat_is_carried_in_100_nm_grains_cm-1": {"50%": 47, "90%": 113}, "percent_of_heat_by_the_lowest_three_branches_in_100_nm_grains": 78, "lattice_thermal_diffusivity_mm2_per_s": 1.6, "isochoric_heat_capacity_MJ_per_m3_K": 1.87, "heat_carriers": {"median_free_path_nm": 44, "median_speed_km_per_s": 2.1, "median_lifetime_ps": 14, "percent_of_heat_capacity_that_carries_half_the_heat": 0.81}, "frequency_below_which_heat_is_carried_cm-1": {"50%": 40, "90%": 90}, "percent_of_heat_by_frequency_cm-1": {"0 to 20": 14, "20 to 40": 34, "40 to 60": 28, "60 to 80": 10, "80 to 100": 5, "100 to 120": 3, "120 to 140": 2, "over 140": 4}, "percent_of_heat_by_branch": {"1": 26, "2": 32, "3": 28, "4": 2, "5": 2, "6": 2, "7 to 39": 9}, "modes_that_carry_the_most_heat": [{"branch": 3, "at": "q = (1/9, 1/9, 1/9)", "equivalent_wavevectors": 8, "frequency_cm-1": 26, "speed_km_per_s": 4.2, "lifetime_ps": 50, "percent_of_heat": 8.8}, {"branch": 3, "at": "q = (1/3, 1/9, 1/9)", "equivalent_wavevectors": 24, "frequency_cm-1": 47, "speed_km_per_s": 3.6, "lifetime_ps": 13, "percent_of_heat": 3.6}, {"branch": 1, "at": "q = (2/9, 0, 0)", "equivalent_wavevectors": 6, "frequency_cm-1": 17, "speed_km_per_s": 2.3, "lifetime_ps": 96, "percent_of_heat": 3.6}, {"branch": 2, "at": "q = (2/9, 0, 0)", "equivalent_wavevectors": 6, "frequency_cm-1": 17, "speed_km_per_s": 2.3, "lifetime_ps": 96, "percent_of_heat": 3.6}, {"branch": 2, "at": "q = (1/9, 1/9, 1/9)", "equivalent_wavevectors": 8, "frequency_cm-1": 13, "speed_km_per_s": 2.1, "lifetime_ps": 78, "percent_of_heat": 3.5}, {"branch": 1, "at": "q = (1/9, 1/9, 1/9)", "equivalent_wavevectors": 8, "frequency_cm-1": 13, "speed_km_per_s": 2.1, "lifetime_ps": 78, "percent_of_heat": 3.5}, {"branch": 3, "at": "q = (2/9, 0, 0)", "equivalent_wavevectors": 6, "frequency_cm-1": 28, "speed_km_per_s": 3.9, "lifetime_ps": 31, "percent_of_heat": 3.3}, {"branch": 2, "at": "q = (2/9, 2/9, 0)", "equivalent_wavevectors": 12, "frequency_cm-1": 24, "speed_km_per_s": 2.3, "lifetime_ps": 48, "percent_of_heat": 3.0}], "heat_capacity_weighted_anharmonic_linewidth_percent_of_frequency": 1.9, "cubic_forces_at_classical_thermal_displacements_percent_of_harmonic": 26, "four_phonon_percent_of_heat_carrying_phonons_scattering": 13, "tunnelling_percent_of_conductivity": 5}, "structure": {"cell": {"a": 10.41}, "sites": [["Al", "4a", 0, 0, 0], ["Cr", "16e", 0.3824, 0.3824, 0.3824], ["Se", "16e", 0.1334, 0.1334, 0.1334], ["Se", "16e", 0.6201, 0.6201, 0.6201]], "relaxed_in": "r²SCAN", "starting_structure": "a calculated one, made by putting other elements into a structure from the Materials Project or the Crystallography Open Database and relaxing it with the learned potential PET-OMat"}, "ground_state": {"method": "r²SCAN", "program": "dft", "energy_above_hull_meV_per_atom": 11, "magnetic_order": "ferromagnetic"}, "notes_on_the_results": {"notes": ["Its phonons live so long that scattering by electrons, which is left out, may well dominate. So the conductivity may be several times too high, and fall too fast with temperature.", "The conductivity would be 14% higher without four-phonon scattering, and unchanged in the relaxation-time approximation.", "Our own correction for the longest sound waves, which phono3py's mesh samples poorly, gives 13% of the conductivity.", "The grains' walls are taken to scatter every phonon. The conductivity in grains includes 0.14 W/(m K) of tunnelling, which was calculated again with the walls' scattering added to the modes' widths.", "Tunnelling isn't calculated again for the mean values without four-phonon scattering and with one isotope of each element, but is held at 0.15 W/(m K).", "By the fitted force constants, the lowest optical mode at Γ is 92 cm⁻¹, with 72% of its kinetic energy on Se (49% on Se2 and 23% on Se1) and 28% on Cr; and the lowest mode of the waves that double the cell, at L, is 49 cm⁻¹, moving the atoms mostly across the wavevector, with 73% of its kinetic energy on Se (38% on Se2 and 35% on Se1) and 25% on Cr. A mode can be low because its atoms are heavy, so these shares needn't show which atom is held most loosely. But a separate calculation by frozen waves gave 38 cm⁻¹ for the lowest mode of the waves that double the cell. So at least one of the two calculations is off there, and the conductivity may be too.", "A separate calculation of its harmonic spectrum, by frozen waves, found no imaginary mode at its own wavevectors.", "The remaining notes are on the crystal's structure and ground state.", "The ground state's Fermi level lies about 0.1 eV below a gap of about 0.7 eV, with 1 hole between them for every 13 atoms."]}, "run_times": {"this_property": ["Drawing of randomly displaced supercells: 1 s on 4 vCPUs (Intel Xeon).", "r²SCAN single point, 64 runs (spin-polarised): from 44 s (52 atoms, 18 k-points) to 3.2 min (65 atoms, 50 k-points) on 16 vCPUs (AMD EPYC), summing to 95 min.", "phono3py and FourPhonon, phonon Boltzmann transport with three-phonon scattering and randomly sampled four-phonon processes, after a fit of force constants to given forces (13 atoms, 729 three-phonon q-points): 88 s on 16 vCPUs (AMD EPYC).", "Together these used 26 vCPU-hours."]}}